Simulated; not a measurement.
{"formula": "Hg2CdSeS2", "space_group": "Cmc2_1", "property": "electronic permittivity and Born charges", "method": {"name": "HSE06 perturbation theory, with the ions held, on the structure from r²SCAN+rVV10", "program": "dft", "known_error": "In our tests of HSE06 on 19 crystals without moments, the electronic permittivity was typically 2% from the measured one, and at worst 35% too low."}, "notes": ["The structure's stability wasn't tested in HSE06.", "The values leave out spin–orbit coupling."], "caution": "Some of these results are doubtful; see the notes after them.", "structure": {"cell": {"a": 12.642, "b": 7.3, "c": 6.891}, "sites": [["Hg", "8b", 0.1714, 0.1621, 0], ["Cd", "4a", 0, 0.3235, 0.4831], ["Se", "4a", 0, 0.3321, 0.8667], ["S", "8b", 0.1674, 0.1657, 0.371]], "relaxed_in": "r²SCAN+rVV10", "starting_structure": "a calculated one from the Alexandria database"}, "values": {"electronic_permittivity": null, "refractive_index": null, "principal_refractive_indices": null, "birefringence": null, "reflectance_below_the_gap": null, "electronic_polarisability_Å3_per_formula_unit": null, "electronic_permittivity_tensor": null, "born_charges_e": null}, "ground_state": {"method": "r²SCAN+rVV10", "program": "dft", "energy_above_hull_meV_per_atom": 43, "magnetic_order": "none"}, "notes_on_the_results": {"notes": ["The numbers that follow are only as calculated, and are too unsure to count as results. The response to a field didn't converge with the k-points of our usual mesh, and no finer one was run. The DFT code puts the error of ε∞ at 0.59.", "Electronic permittivity ε∞, with the ions held: 7.12 along a, 7.20 along b and 7.22 along c, with a mean of 7.18. Well below the gap and above the vibrations, the mean gives a refractive index of 2.680, and the birefringence is 0.020.", "Born charges in e, as means over directions: Hg +2.68, Cd +2.26, Se −2.30, S −2.66.", "Where the gap without exact exchange is narrow or closed, as it is here, HSE06's electronic permittivity can be far off.", "The remaining notes are on the crystal's structure and ground state.", "In r²SCAN+rVV10, a gap as narrow as this crystal's is often half the real one, or less."]}, "run_times": {"this_property": ["HSE06 single point (12 atoms, 36 k-points): 37 s on 16 vCPUs (AMD EPYC).", "HSE06 DFPT permittivity and Born charges with their ground state (12 atoms, 36 k-points, 8×8×8 k-mesh for the field's response in a reduced basis, 2×2×2 k-mesh for the exact exchange in that response): 36 min on 32 vCPUs (AMD EPYC).", "Together these used 20 vCPU-hours."]}}